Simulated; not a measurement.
{"formula": "Hf2PtP2", "space_group": "P6_3/mmc", "property": "orbital make-up of the electronic states", "method": {"name": "r²SCAN, with Löwdin's projections of the states", "program": "our DFT code", "known_error": "In our tests on 61 crystals, our DFT code and VASP agreed within 0.05 eV on a centre and 1 point on a share nine times in ten, but another choice of orbitals often changes a share by 10 to 60% of itself, and typically moves a centre by 0.1 eV, or by 0.3 for an early metal's d and 0.7 for a metal's p."}, "notes": ["Our DFT code projects the states on free atoms' orbitals, made orthogonal by Löwdin's method, and our own script averages over energy, so counts and shares are approximate.", "A shell's centre is the mean energy of the middle 80% of its filled states, over all its element's atoms, and its marks are the means around their 10% and 90% points. Its count includes its share of the bonds, so a formally empty shell has one too.", "Energies are from the Fermi level, and states are counted down to −12 eV, or −17 for Hf 5d and P 3p. A shell may have gaps between its marks, so its centre is a mean and needn't be a level. Weight in a distant band can pull a mark far out, and the centre too.", "Densities of states are of both spins, and are converged to about 5%, except beside narrow peaks and in dips. Those at the Fermi level are averaged over about 0.1 eV, so beside a steep edge they take in its tail.", "The rest of the states lies in shells that aren't named, such as most elements' outer s, or in no orbital, as between the atoms. Most metals' empty p shells aren't projected on, so their neighbours' counts and shares take in part of that weight.", "These states are calculated without spin–orbit coupling, which would split Hf 5d and Pt 5d."], "structure": {"cell": {"a": 3.901, "c": 13.07}, "sites": [["Hf", "4f", "1/3", "2/3", 0.6027], ["Pt", "2b", 0, 0, 0.25], ["P", "2a", 0, 0, 0], ["P", "2c", "1/3", "2/3", 0.25]], "relaxed_in": "r²SCAN", "starting_structure": "a calculated one from the Alexandria database"}, "values": {"filled_shells": {"Hf 5d": {"electrons_per_atom": 3.1, "centre_eV": -3.5, "lower_mark_eV": -9.0, "upper_mark_eV": -0.9}, "Pt 5d": {"electrons_per_atom": 8.7, "centre_eV": -5.19, "lower_mark_eV": -7.6, "upper_mark_eV": -2.3}, "P 3p": {"electrons_per_atom": 3.8, "centre_eV": -5.01, "lower_mark_eV": -7.9, "upper_mark_eV": -2.0}}, "states_at_the_fermi_level_per_eV_per_atom": 0.2, "mean_states_per_eV_per_atom_in_ranges_from_the_fermi_level": {"−1.5 to 0 eV": 0.31, "−0.3 to 0 eV": 0.15, "0 to 0.3 eV": 0.17, "0 to 1.5 eV": 0.47}, "shares_at_the_fermi_level_percent": {"Hf 5d": 71, "P 3p": 9, "Pt 5d": 6, "the rest": 14}, "states_at_the_fermi_level_per_eV_per_atom_of_its_element": {"Hf 5d": 0.36, "Pt 5d": 0.06, "P 3p": 0.045}}, "ground_state": {"method": "r²SCAN", "program": "our DFT code", "energy_above_hull_meV_per_atom": 128, "magnetic_order": "none"}, "notes_on_the_results": {"notes": ["Within 1.5 eV of the Fermi level the density of states, per eV and atom and averaged over about 0.1 eV, is highest (0.82) at +1.35 eV. Within 1.5 eV of the Fermi level it is lowest (0.12) at −0.30 eV."]}, "run_times": {"this_property": ["Our DFT code, r²SCAN single point with density of states (10 atoms, 363 k-points, 1,805-point k-mesh for the density of states): 8 s on 16 vCPUs (AMD EPYC)."]}}